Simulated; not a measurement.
{"formula": "TlBa2YCu2O7", "space_group": "P4/mmm", "property": "electronic permittivity and Born charges", "method": {"name": "HSE06 perturbation theory, with the ions held, on the structure from r²SCAN, in its magnetic order", "program": "dft", "known_error": "In our tests of HSE06 on 15 magnetic insulators, beside four in which it gave no value or didn't finish, the electronic permittivity was typically 6% from the measured one, and no crystal's mean error was much over 10%, except in two compounds of Eu, whose values were 20 and 51% too high."}, "notes": ["The indices and the reflectance, at normal incidence, hold well below the gap and above the vibrations, and the polarisability is by Clausius and Mossotti's relation. A single permittivity is a mean over directions, and the single index and the reflectance follow from the mean electronic permittivity. The principal indices are listed lowest first, and the birefringence is their spread.", "Tensors have x along a and y in the plane of a and b, and a Born tensor is that of the atom at its site's listed position, with a row for each direction of the field. An element's sites are numbered in the structure's order.", "The values leave out spin–orbit coupling.", "The remaining notes are on the crystal's structure and ground state.", "r²SCAN can choose the wrong magnetic order, or give one to a crystal that really has none."], "caution": "Some of these results are doubtful; see the notes after them.", "values": {"electronic_permittivity": 4.95, "refractive_index": 2.23, "principal_refractive_indices": [2.16, 2.257, 2.257], "birefringence": 0.098, "reflectance_below_the_gap": 0.144, "electronic_polarisability_Å3_per_formula_unit": 25.2, "electronic_permittivity_tensor": [[5.1, 0, 0], [0, 5.1, 0], [0, 0, 4.66]], "born_charges_e": [{"site": "Tl", "mean": 3.16, "tensor": [[3.46, 0, 0], [0, 3.46, 0], [0, 0, 2.55]]}, {"site": "Ba", "mean": 2.71, "tensor": [[2.57, 0, 0], [0, 2.57, 0], [0, 0, 2.99]]}, {"site": "Y", "mean": 4.01, "tensor": [[3.78, 0, 0], [0, 3.78, 0], [0, 0, 4.46]]}, {"site": "Cu", "mean": 2.0, "tensor": [[2.45, 0, 0], [0, 2.45, 0], [0, 0, 1.1]]}, {"site": "O1", "mean": -2.72, "tensor": [[-2.97, 0, 0], [0, -2.97, 0], [0, 0, -2.22]]}, {"site": "O2", "mean": -2.22, "tensor": [[-2.17, 0, 0], [0, -2.17, 0], [0, 0, -2.3]]}, {"site": "O3", "mean": -2.36, "tensor": [[-2.09, 0, 0], [0, -2.89, 0], [0, 0, -2.09]]}]}, "structure": {"cell": {"a": 3.842, "c": 12.591}, "sites": [["Tl", "1a", 0, 0, 0], ["Ba", "2h", 0.5, 0.5, 0.207], ["Y", "1d", 0.5, 0.5, 0.5], ["Cu", "2g", 0, 0, 0.3737], ["O", "1c", 0.5, 0.5, 0], ["O", "2g", 0, 0, 0.1649], ["O", "4i", 0, 0.5, 0.3865]], "relaxed_in": "r²SCAN", "starting_structure": "a calculated one from the Materials Project"}, "ground_state": {"method": "r²SCAN", "program": "dft", "energy_above_hull_meV_per_atom": 0, "magnetic_order": "antiferromagnetic"}, "notes_on_the_results": {"notes": ["Where the gap without exact exchange is narrow or closed, as it is here, HSE06's electronic permittivity can be far off.", "The structure's stability wasn't tested in HSE06. In r²SCAN a vibration at Γ is imaginary, at 141i cm⁻¹.", "The remaining notes are on the crystal's structure and ground state.", "Without a U, the gap in r²SCAN of a compound with moments on an open d shell can be several times too narrow."]}, "run_times": {"this_property": ["HSE06 single point (26 atoms, 32 k-points, spin-polarised): 78 s on 16 vCPUs (AMD EPYC).", "HSE06 DFPT permittivity and Born charges with their ground state (26 atoms, 32 k-points, further k-points of its own for the field's response, spin-polarised): 8.9 min on 32 vCPUs (AMD EPYC).", "Together these used 5.1 vCPU-hours."]}}